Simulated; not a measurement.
{"material": "amorphous SiO₂/largely crystalline HfO₂ with an oxide layer of 75% Ra and 25% Y", "family": "dipole layers between amorphous silica and largely crystalline hafnia", "design": {"dopant": "Ra", "codopant": "Y", "share": 25}, "added_cations_1e14_per_cm2": {"Ra": 5.44, "Y": 1.81}, "method": "Learned potentials made this structure. NEP89 quenched the two films, and PET-MAD relaxed them, and then, with every mass set to 25 u, melted the middle of the stack at 5000 K, held it at 3200 K for 4.5 ps, cooled it to 1400 K in 9 ps and then to 100 K, and relaxed it. r²SCAN at 500 eV (PAW, Γ point, dipole correction) then relaxed it for up to 12 steps, towards 0.12 eV/Å. Atoms tagged 0 stayed where the potentials put them, and those tagged 2 moved as one body. The undoped stacks' and crystalline oxides' values were calculated beforehand in the DFT code, with the same PAW files. A threshold shift is the vacuum step of a blank, which is the same stack with a layer of HfO₂, less this stack's.", "check_against_measurements": "This method missed its check: for six elements, differences between mean shifts were 0.32 V off, where 0.25 was allowed and predicting no change gives 0.44. That supports a large change's direction, and not its size. The other quantities are unchecked. No measured shift was compared for Ra. Measured with Y alone, in other stacks: −0.14 V for 0.1 nm of its oxide, and −0.22 V for 0.7 nm (Zheng et al., IEEE Transactions on Electron Devices, 2022).", "limits": "There is no silicon channel, gate metal or fixed charge, and the layer was put at the interface by hand. The potentials have no explicit long-range electrostatics. PET-MAD's energies favour large dipoles more than r²SCAN's do, so it probably exaggerates differences between layers. The slab's free faces can set its gap. The melt's height is fixed by an assumed volume for each oxide, which the added thickness mostly repeats.", "note": "This is one small glass. Its step scatters from glass to glass by 0.6 to 1.2 V, depending on the layer, so only the mean of many is a prediction. A state's shares are as the DFT code divides it among the atoms, and another division would give other shares.", "zero_of_the_shifts": "The blank only adds HfO₂ to HfO₂, which should shift nothing, yet its vacuum step lies 0.26 ± 0.05 V from that of the stack with no layer, for an unknown cause. So the zero of these shifts is unsure by about that much, and those from the blank were mostly more negative than the measured ones.", "threshold_shift_of_all_cells_V": {"mean": -0.952, "standard_error": 0.089, "cells": 128, "mean_from_the_stack_with_no_layer": -0.687}, "r2SCAN": {"vacuum_step_hafnia_less_silica_eV": -1.179, "slab_gap_eV": 4.062, "highest_filled_state_shares": {"O": 0.95, "Si": 0.0, "Hf": 0.03, "Y": 0.0, "Ra": 0.02}, "lowest_empty_state_shares": {"O": 0.4, "Si": 0.0, "Hf": 0.59, "Y": 0.0, "Ra": 0.01}, "threshold_shift_V": -0.716, "largest_force_left_eV_per_angstrom": 0.114, "dopants": {"Ra": {"effective_coordination_number": 5.89, "oxygen_bond_angstrom": 2.802, "share_of_its_oxygens_on_Si": 0.37, "share_of_its_oxygens_on_Hf": 0.67}, "Y": {"effective_coordination_number": 5.3, "oxygen_bond_angstrom": 2.256, "share_of_its_oxygens_on_Si": 0.4, "share_of_its_oxygens_on_Hf": 0.7}}, "Si_O_Si_bridges": 44, "oxygens_on_one_Si": 8, "O_O_bonds": 0}, "structure_from_the_learned_potentials": {"cell_angstrom": [10.5, 10.5, 30.0], "elements": "O O O O Si Si O Si Si Si Si O O Si O O O O Si O O O Si O O O Si Si O Si Si Si Si O O O O Si O O O Si O Si O O O O Si O O O O O O Si Si O Si O O O O O Si O O O O Si O O Hf O O O O O O O O O O O O O O Hf O Hf O Hf O O Hf O O O O O Hf Hf O Hf O O O O O Hf O Hf Hf Hf O Hf O Hf O Hf O O O O O O Hf Hf Hf O Hf O O O Hf Hf Hf O O O O Hf Hf O O Y O Ra O O O Ra O Y O Ra Ra Ra O O Ra", "tags": "11100110101111110100100100100100010101110111101110000011010011101010010111211112112221122211221212112121222222211222121212121112221211212112111211111111111111111", "positions_angstrom": [[1.36, 2.92, 10.46], [1.347, 7.737, 11.242], [0.558, 3.252, 13.114], [1.158, 9.436, 7.363], [10.282, 9.322, 8.169], [7.597, 7.03, 11.709], [3.494, 10.475, 10.919], [3.871, 9.848, 6.678], [1.086, 2.256, 11.905], [7.702, 5.45, 6.629], [4.26, 0.072, 9.496], [7.42, 8.351, 10.813], [1.687, 5.266, 11.212], [10.406, 7.674, 12.0], [3.951, 6.863, 10.806], [10.433, 1.143, 11.668], [6.388, 6.367, 6.43], [3.391, 9.966, 13.62], [8.786, 3.986, 9.022], [4.925, 8.612, 6.508], [10.274, 4.656, 9.278], [4.45, 1.598, 8.999], [5.206, 7.167, 7.191], [5.871, 0.2, 15.054], [5.641, 7.363, 8.756], [8.546, 9.056, 5.59], [1.574, 6.66, 14.229], [4.771, 2.083, 7.486], [7.656, 3.997, 5.895], [1.226, 4.439, 9.882], [1.164, 9.407, 5.752], [3.706, 4.853, 8.086], [9.131, 0.048, 5.992], [4.817, 4.914, 9.285], [3.899, 6.18, 7.15], [8.196, 3.525, 10.403], [9.299, 10.493, 7.622], [0.911, 3.562, 14.716], [8.204, 0.291, 10.696], [2.109, 7.627, 15.358], [9.624, 7.906, 7.709], [9.735, 10.374, 10.968], [1.196, 5.189, 14.797], [6.2, 0.737, 13.568], [5.77, 10.066, 9.835], [0.422, 7.996, 5.343], [2.386, 1.632, 12.554], [6.504, 6.018, 10.983], [5.277, 6.314, 9.952], [3.931, 3.467, 7.254], [6.352, 2.299, 7.354], [4.395, 0.877, 6.443], [0.125, 0.099, 5.286], [2.744, 9.601, 5.493], [7.34, 6.955, 13.268], [3.562, 0.521, 12.456], [9.46, 7.758, 6.073], [9.825, 9.192, 12.117], [7.792, 2.586, 6.7], [8.871, 6.288, 5.853], [0.213, 7.234, 13.547], [2.203, 2.857, 15.432], [9.226, 6.688, 11.453], [8.246, 1.367, 5.71], [6.898, 9.854, 10.946], [8.867, 2.793, 7.911], [6.447, 9.989, 12.503], [2.251, 5.004, 8.785], [7.91, 5.144, 8.235], [2.515, 6.619, 11.495], [3.472, 9.816, 8.265], [10.479, 9.663, 9.734], [9.096, 9.425, 18.292], [1.748, 10.496, 16.297], [1.489, 9.497, 24.711], [8.148, 5.945, 21.088], [5.162, 8.297, 19.635], [2.91, 5.91, 17.374], [5.577, 5.811, 20.351], [6.731, 5.999, 24.714], [1.935, 9.567, 21.173], [5.872, 2.278, 20.143], [1.803, 7.747, 22.894], [9.547, 9.502, 24.662], [9.543, 6.006, 24.669], [9.202, 0.504, 19.773], [4.131, 9.348, 17.022], [5.584, 0.749, 24.283], [4.334, 4.256, 22.701], [8.176, 6.002, 23.192], [7.412, 9.452, 21.185], [4.064, 6.528, 18.951], [4.334, 0.749, 22.696], [7.059, 4.251, 22.898], [3.437, 3.916, 16.95], [7.058, 0.75, 22.898], [3.173, 2.811, 21.03], [4.29, 6.009, 24.659], [8.635, 4.043, 18.66], [0.042, 8.474, 17.196], [5.588, 4.251, 24.286], [7.343, 0.825, 20.466], [7.058, 7.751, 22.901], [4.98, 3.912, 20.74], [1.807, 0.749, 22.894], [9.586, 0.751, 22.708], [9.545, 2.5, 24.663], [6.732, 9.501, 24.714], [1.804, 4.253, 22.889], [2.922, 9.498, 23.178], [4.29, 9.502, 24.651], [0.458, 0.672, 20.732], [2.043, 8.678, 17.047], [0.341, 0.749, 24.289], [9.585, 4.253, 22.709], [5.583, 7.75, 24.287], [2.416, 7.943, 18.98], [0.342, 4.25, 24.29], [0.428, 2.764, 20.671], [0.339, 7.748, 24.292], [0.321, 5.514, 20.062], [1.488, 5.996, 24.712], [10.271, 8.632, 19.844], [1.488, 2.503, 24.705], [7.744, 7.914, 18.949], [9.332, 0.592, 17.095], [6.815, 7.512, 20.624], [2.924, 6.0, 23.181], [8.174, 9.501, 23.19], [4.291, 2.501, 24.65], [9.2, 4.25, 20.512], [6.732, 2.5, 24.71], [6.73, 0.081, 18.67], [3.949, 4.31, 19.043], [8.176, 2.5, 23.189], [1.262, 7.719, 20.635], [2.923, 2.502, 23.176], [1.526, 3.602, 18.142], [8.214, 2.555, 21.149], [9.586, 7.748, 22.708], [1.354, 0.687, 19.029], [1.862, 4.107, 20.045], [6.074, 8.746, 17.745], [4.333, 7.749, 22.698], [10.131, 3.2, 15.609], [3.74, 0.598, 15.573], [2.753, 5.975, 20.869], [3.909, 0.423, 19.583], [2.775, 6.562, 13.117], [7.533, 1.611, 13.702], [5.005, 4.316, 15.869], [9.054, 9.913, 14.772], [4.885, 1.461, 12.872], [0.674, 1.729, 17.214], [5.451, 6.863, 17.483], [5.165, 6.759, 14.825], [8.15, 3.862, 12.75], [6.955, 2.567, 17.041], [7.737, 8.832, 16.646], [4.114, 2.006, 17.274], [10.078, 5.766, 17.388]]}, "structure_after_r2SCAN": {"cell_angstrom": [10.5, 10.5, 30.0], "elements": "O O O O Si Si O Si Si Si Si O O Si O O O O Si O O O Si O O O Si Si O Si Si Si Si O O O O Si O O O Si O Si O O O O Si O O O O O O Si Si O Si O O O O O Si O O O O Si O O Hf O O O O O O O O O O O O O O Hf O Hf O Hf O O Hf O O O O O Hf Hf O Hf O O O O O Hf O Hf Hf Hf O Hf O Hf O Hf O O O O O O Hf Hf Hf O Hf O O O Hf Hf Hf O O O O Hf Hf O O Y O Ra O O O Ra O Y O Ra Ra Ra O O Ra", "tags": "11100110101111110100100100100100010101110111101110000011010011101010010111211112112221122211221212112121222222211222121212121112221211212112111211111111111111111", "positions_angstrom": [[1.032, 2.878, 10.28], [1.252, 7.579, 11.164], [0.31, 3.209, 13.0], [1.158, 9.436, 7.363], [10.282, 9.322, 8.169], [7.514, 6.946, 11.739], [3.296, 10.56, 10.861], [3.871, 9.848, 6.678], [0.962, 2.296, 11.787], [7.702, 5.45, 6.629], [4.2, 0.093, 9.531], [7.266, 8.307, 10.931], [1.675, 5.117, 11.179], [10.316, 7.516, 11.931], [3.875, 6.814, 10.749], [10.536, 0.973, 11.707], [6.388, 6.367, 6.43], [2.949, 10.297, 13.53], [8.786, 3.986, 9.022], [4.925, 8.612, 6.508], [10.24, 4.769, 9.141], [4.45, 1.598, 8.999], [5.206, 7.167, 7.191], [5.393, 0.268, 15.059], [5.641, 7.363, 8.756], [8.546, 9.056, 5.59], [1.472, 6.492, 14.162], [4.771, 2.083, 7.486], [7.656, 3.997, 5.895], [1.142, 4.424, 9.796], [1.164, 9.407, 5.752], [3.706, 4.853, 8.086], [9.131, 0.048, 5.992], [4.829, 4.896, 9.258], [3.899, 6.18, 7.15], [8.294, 3.512, 10.428], [9.299, 10.493, 7.622], [0.632, 3.46, 14.613], [8.184, 0.209, 10.816], [1.918, 7.549, 15.245], [9.624, 7.906, 7.709], [9.727, 10.27, 11.021], [1.186, 5.018, 14.776], [5.985, 0.734, 13.645], [5.675, 10.091, 10.018], [0.422, 7.996, 5.343], [2.448, 2.061, 12.288], [6.421, 5.957, 10.998], [5.241, 6.303, 9.943], [3.931, 3.467, 7.254], [6.352, 2.299, 7.354], [4.395, 0.877, 6.443], [0.125, 0.099, 5.286], [2.744, 9.601, 5.493], [7.302, 6.808, 13.306], [3.396, 0.747, 12.352], [9.46, 7.758, 6.073], [9.785, 9.046, 12.119], [7.792, 2.586, 6.7], [8.871, 6.288, 5.853], [0.093, 6.973, 13.447], [1.784, 2.595, 15.371], [9.104, 6.598, 11.363], [8.246, 1.367, 5.71], [6.832, 9.832, 11.099], [8.867, 2.793, 7.911], [6.451, 9.952, 12.683], [2.251, 5.004, 8.785], [7.91, 5.144, 8.235], [2.453, 6.507, 11.45], [3.472, 9.816, 8.265], [10.436, 9.61, 9.738], [8.695, 9.315, 18.212], [1.302, 10.279, 16.336], [0.974, 9.418, 24.667], [7.664, 5.855, 21.049], [4.734, 8.227, 19.639], [2.381, 5.966, 17.4], [5.096, 5.726, 20.354], [6.216, 5.919, 24.67], [1.538, 9.478, 21.151], [5.358, 2.187, 20.163], [1.288, 7.667, 22.85], [9.032, 9.422, 24.618], [9.028, 5.926, 24.625], [8.695, 0.484, 19.629], [3.719, 9.221, 16.991], [5.069, 0.67, 24.239], [3.819, 4.177, 22.657], [7.661, 5.923, 23.148], [6.98, 9.387, 21.142], [3.625, 6.473, 18.954], [3.818, 0.67, 22.652], [6.544, 4.172, 22.854], [2.982, 3.854, 16.91], [6.543, 0.671, 22.854], [2.652, 2.764, 20.972], [3.774, 5.93, 24.615], [8.208, 3.878, 18.577], [-0.346, 8.259, 17.23], [5.073, 4.171, 24.242], [6.878, 0.758, 20.392], [6.543, 7.671, 22.857], [4.454, 3.819, 20.684], [1.292, 0.67, 22.85], [9.071, 0.671, 22.664], [9.03, 2.421, 24.619], [6.217, 9.421, 24.67], [1.289, 4.173, 22.845], [2.406, 9.419, 23.134], [3.776, 9.422, 24.607], [-0.05, 0.446, 20.63], [1.689, 8.435, 17.023], [-0.174, 0.669, 24.245], [9.07, 4.173, 22.665], [5.068, 7.67, 24.243], [2.01, 7.933, 19.017], [-0.173, 4.17, 24.246], [-0.103, 2.737, 20.57], [-0.176, 7.668, 24.248], [-0.162, 5.48, 19.963], [0.973, 5.916, 24.668], [9.894, 8.841, 19.929], [0.973, 2.423, 24.661], [7.342, 7.875, 18.949], [8.937, 0.426, 16.978], [6.377, 7.428, 20.596], [2.409, 5.921, 23.137], [7.659, 9.421, 23.146], [3.776, 2.422, 24.606], [8.721, 4.143, 20.418], [6.217, 2.421, 24.666], [6.227, 0.024, 18.616], [3.446, 4.281, 18.985], [7.661, 2.421, 23.145], [0.826, 7.641, 20.598], [2.408, 2.422, 23.132], [1.035, 3.55, 18.017], [7.716, 2.488, 21.108], [9.071, 7.668, 22.664], [0.9, 0.712, 19.01], [1.326, 4.027, 19.948], [5.641, 8.677, 17.75], [3.818, 7.669, 22.654], [9.77, 3.273, 15.434], [3.255, 0.517, 15.605], [2.24, 5.928, 20.869], [3.439, 0.306, 19.569], [2.703, 6.452, 13.072], [7.28, 1.615, 13.948], [4.499, 4.305, 15.814], [8.78, 9.578, 14.713], [4.864, 1.43, 12.667], [0.238, 1.598, 17.128], [5.022, 6.779, 17.517], [4.948, 6.681, 14.884], [7.95, 3.804, 12.806], [6.543, 2.275, 16.891], [7.262, 8.71, 16.597], [3.638, 1.986, 17.25], [9.687, 5.53, 17.215]]}, "run_times": ["melt and quench of 2 cells with the learned potential PET-MAD, 64 runs (161 atoms): 4,298 to 8,013 s each on 4 vCPUs (AMD EPYC).", "r²SCAN relaxation, 128 runs (161 atoms): 317 to 2,439 s each on 16 vCPUs (AMD EPYC, Intel Xeon).", "HSE06 single point, 4 runs (161 atoms): 705 to 939 s each on 16 vCPUs (AMD EPYC, Intel Xeon)."]}